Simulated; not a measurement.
{"formula": "RbF", "space_group": "Fm-3m", "property": "an insulator's onset of absorption, refractive index and limiting solar efficiency", "method": {"name": "an absorption spectrum, starting from the crystal as relaxed in r²SCAN", "program": "dft", "settings": {"gap": "G0W0", "wavelength": 589, "thickness": 500}, "run_in": "r²SCAN", "by_quantity": ["optical gap: r²SCAN with independent particles and G₀W₀'s gap, where absorption reaches 1 per μm; by direct transitions alone, 0.11 eV above the indirect gap", "band gap: G₀W₀ from r²SCAN", "birefringence: r²SCAN with independent particles and G₀W₀'s gap, at 589 nm; in size", "birefringence: r²SCAN with independent particles and G₀W₀'s gap, at long wavelengths; in size", "electronic permittivity: r²SCAN with independent particles and G₀W₀'s gap", "refractive index: r²SCAN with independent particles and G₀W₀'s gap, at 589 nm", "refractive index: r²SCAN with independent particles and G₀W₀'s gap, at long wavelengths"], "in_general": "Direct transitions are summed as independent particles, usually on r²SCAN's bands, and all are moved by one shift, to the chosen method's least direct gap. Excitons, local fields, phonons and spin–orbit coupling are left out. Abbe numbers are typically a quarter too high, and absorption near the edge is often only half the measured. The DFT code gives the shifted dielectric function and the gap's transitions, from few k-points, since it interpolates by k·p theory. Our own scripts work out the absorption, indices, Kane energy and a film's limiting efficiency under NREL's ASTM G173 spectrum.", "caveats": ["A shift to G₀W₀'s gap, with no excitons to draw the absorption back down, tends to make the index and its dispersion too low, most where the gap is wide."]}, "notes": ["A shift to G₀W₀'s gap, with no excitons to draw the absorption back down, tends to make the index and its dispersion too low, most where the gap is wide. Our tests of the index and the Abbe number were with HSE06's gap."], "structure": {"cell": {"a": 5.636}, "sites": [["Rb", "4a", 0, 0, 0], ["F", "4b", 0.5, 0.5, 0.5]], "relaxed_in": "r²SCAN", "starting_structure": "a measured one from the Crystallography Open Database"}, "values": {"photon_energy_at_which_absorption_reaches_1_per_μm_in_eV": "9.98 (by direct transitions alone, 0.11 eV above the indirect gap)", "height_of_the_onset_of_absorption_above_the_band_gap_in_eV": 0.11, "Kane_energy_of_the_transition_across_the_least_direct_gap_in_eV": 4.53, "spread_of_the_onset_of_absorption_between_polarisations_in_eV": 0, "absorption_coefficient_at_589_nm_in_per_μm": 0, "limiting_solar_efficiency_of_a_film_500_nm_thick_in_%": 0, "refractive_index_at_589_nm": 1.39, "refractive_index_at_589_nm_if_that_lies_below_the_direct_gap": 1.39, "long-wave_refractive_index_by_independent_particles": 1.39, "electronic_permittivity_by_independent_particles": 1.93, "birefringence_at_589_nm": 0, "birefringence_at_589_nm_if_that_lies_below_the_direct_gap": 0, "long-wave_birefringence_by_independent_particles": 0, "Abbe_number": 131.8, "band_gap_by_G₀W₀_to_which_the_spectrum_is_moved_in_eV": 9.87}, "notes_on_the_results": {"notes": ["Optical spectrum by independent particles, in the DFT code with r²SCAN, without excitons, local fields, phonons or spin–orbit coupling. Every transition is moved up by 3.50 eV, which makes the least direct gap the same as in G₀W₀ from r²SCAN, 9.97 eV. The band gap in G₀W₀ from r²SCAN is 9.87 eV, and without phonons nothing is absorbed between the two.", "The transition across r²SCAN's least direct gap, at Γ, is allowed: its Kane energy 2|p|²/m is 4.53 eV, as a mean over polarisations. That is summed over the 3 transitions within about 0.03 eV of the lowest.", "Averaged over polarisations, absorption reaches 1 per μm (10⁴ cm⁻¹) at 9.98 eV, which is 0.11 eV above the band gap of 9.87 eV, and 10 per μm at 10.58 eV. At 589 nm (2.10 eV) there is none.", "Up to 17 eV, the mean ε₂ has peaks of 1.3 at 13.8 eV and 1.6 at 15.5 eV.", "With the ions held, the mean permittivity is 1.93 in the static limit, for a long-wave index of 1.39. At 589 nm the refractive index is 1.39. The index rises by 0.0030 from 656 to 486 nm, for an Abbe number of 131.8.", "So wide a gap takes little sunlight: a film 500 nm thick would have a limiting efficiency of 0.0%."]}, "run_times": {"this_calculation": ["G₀W₀@r²SCAN quasiparticle energies with their ground state, 6 runs (2 atoms): from 1 s (2×2×2 k-mesh, 110 bands, 100 eV screening cutoff) to 2.5 min (2×2×2 k-mesh, 1,502 bands, 600 eV screening cutoff) on 4 vCPUs (Intel Xeon), summing to 3.4 min.", "r²SCAN single point with band energies (2 atoms, 6×6×6 k-mesh, bands at 9 k-points): 1 s on 4 vCPUs (Intel Xeon).", "r²SCAN single point with independent-particle optics, 2 runs (2 atoms, 7×7×7 k-mesh): 2 s (1 k-point for the optics, 7 empty bands) and 3 s (10 empty bands) on 4 vCPUs (Intel Xeon).", "Together these used 14 vCPU-minutes."]}}